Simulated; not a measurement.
{"formula": "KGeTaS5", "space_group": "P-1", "property": "Bader charges", "method": {"name": "r²SCAN, with Bader's analysis of the density", "program": "our DFT code", "known_error": "In our tests on over 100 crystals, our DFT code's and VASP's mean charges of an element differed by 0.01 e in the median, and by about 0.3 e at most, in perchlorates, where our DFT code's match a calculation with all the electrons."}, "notes": ["Sites are numbered by element in the order of the structure's list, and are given only where an element's atoms differ by 0.05 e or more.", "A Bader charge is not an oxidation state: in a salt it's usually smaller, and in an alloy it also counts how the atoms share the space.", "Our own script averages the atoms' charges, and gives any maximum of the density on a bond between two like atoms of a non-metal or metalloid to those atoms.", "The values leave out spin–orbit coupling.", "The remaining notes are on the crystal's structure and ground state.", "The gap in r²SCAN is typically 20 to 30% too narrow, by our tests."], "values": {"mean_charges_e": {"K": 0.87, "Ge": 1.42, "Ta": 2.21, "S": -0.9}, "charges_of_unlike_sites_e": {"S1": -0.82, "S2": -0.92, "S3": -0.96, "S4": -0.9, "S5": -0.91}, "mean_basin_volumes_Å3": {"K": 23.5, "Ge": 12.5, "Ta": 12.2, "S": 30.8}}, "structure": {"cell": {"a": 7.081, "b": 7.014, "c": 9.027, "alpha": 80.05, "beta": 70.37, "gamma": 74.5}, "sites": [["K", "2i", 0.126, 0.4199, 0.2002], ["Ge", "2i", 0.205, 0.9857, 0.8759], ["Ta", "2i", 0.4725, 0.76, 0.4939], ["S", "2i", 0.1168, 0.9477, 0.1422], ["S", "2i", 0.2521, 0.0677, 0.4979], ["S", "2i", 0.2644, 0.5687, 0.4709], ["S", "2i", 0.3479, 0.2416, 0.7966], ["S", "2i", 0.3932, 0.7016, 0.7884]], "relaxed_in": "r²SCAN", "starting_structure": "a calculated one from the Materials Cloud three-dimensional crystals database, as copied in the data set Massive Atomic Diversity"}, "ground_state": {"method": "r²SCAN", "program": "our DFT code", "energy_above_hull_meV_per_atom": 0, "magnetic_order": "none"}, "run_times": {"this_property": ["Our DFT code, r²SCAN single point with Bader charges (16 atoms, 112 k-points): 19 s on 16 vCPUs (AMD EPYC)."]}}